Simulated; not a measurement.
{"formula": "C12H12CuN2O8", "space_group": "P-1", "property": "refractive index and optical absorption", "method": {"name": "r²SCAN+rVV10 by independent particles, moved to HSE06's gap, without excitons, local fields, phonons or spin–orbit coupling", "program": "dft", "known_error": "We have no test on magnets, and in our tests on 54 other crystals with direct gaps over 1.2 eV, it missed the refractive index measured below the gap by 3% on average."}, "notes": ["The onsets share the error of HSE06's gap. In our tests on nine magnetic oxides of copper, HSE06's gap was always wider than the measured one, by 1.4 eV on average.", "Coordinates of k are in the reciprocal axes of the conventional cell.", "The remaining notes are on the crystal's structure and ground state.", "r²SCAN binds monovalent Cu in oxides too weakly against divalent Cu and the metal, by about 0.1 eV for each Cu atom in our test against measurement. So it makes Cu₂O unstable against CuO and Cu, though the real one is stable.", "Without a U, the gap in r²SCAN+rVV10 of a compound with moments on an open d shell can be several times too narrow.", "r²SCAN+rVV10 can choose the wrong magnetic order, or give one to a crystal that really has none."], "caution": "Some of these results are doubtful; see the notes after them.", "structure": {"cell": {"a": 5.96, "b": 7.016, "c": 8.397, "alpha": 100.79, "beta": 91.75, "gamma": 111.92}, "sites": [["N", "2i", 0.0187, 0.1179, 0.8019], ["H", "2i", 0.1005, 0.4219, 0.1481], ["H", "2i", 0.1691, 0.6732, 0.9147], ["H", "2i", 0.1532, 0.3976, 0.4428], ["H", "2i", 0.2658, 0.8372, 0.5312], ["H", "2i", 0.399, 0.0965, 0.2007], ["H", "2i", 0.4948, 0.448, 0.6564], ["Cu", "1a", 0, 0, 0], ["C", "2i", 0.1156, 0.8088, 0.442], ["C", "2i", 0.1193, 0.3204, 0.545], ["C", "2i", 0.1605, 0.9105, 0.3106], ["C", "2i", 0.2493, 0.2442, 0.7873], ["C", "2i", 0.3075, 0.3481, 0.6614], ["C", "2i", 0.4353, 0.2617, 0.919], ["O", "2i", 0.0506, 0.6921, 0.8426], ["O", "2i", 0.3506, 0.1561, 0.0284], ["O", "2i", 0.3465, 0.6297, 0.08], ["O", "2i", 0.3861, 0.0399, 0.3014]], "relaxed_in": "r²SCAN+rVV10", "starting_structure": "a measured one from the Crystallography Open Database"}, "values": {"refractive_index_at_long_wavelengths": 1.7, "electronic_permittivity": 2.88, "refractive_index_at_589_nm": 1.72, "refractive_index_at_589_nm_by_polarisation": {"at 35° from b": 1.45, "at 27° from c": 1.82, "at 39° from a": 1.87}, "birefringence_at_long_wavelengths": 0.399, "birefringence_at_589_nm": 0.424, "abbe_number": 37, "onset_of_direct_absorption_at_1_per_μm_eV": 4.93, "onset_above_band_gap_eV": 0.87, "onset_of_direct_absorption_at_10_per_μm_eV": 5.74, "direct_absorption_at_589_nm_per_μm": 0, "efficiency_of_an_ideal_solar_cell_0.5_μm_thick_by_direct_absorption_percent": 0.0}, "ground_state": {"method": "r²SCAN+rVV10", "program": "dft", "energy_above_hull_meV_per_atom": 163, "magnetic_order": "ferromagnetic", "kind_of_order_is_decided_in_this_method": false}, "notes_on_the_results": {"notes": ["Every transition is moved up by 2.46 eV, which makes the least direct gap 4.16 eV, as in HSE06. The band gap in HSE06 is 4.05 eV, and without a phonon or the flip of a spin nothing is absorbed between the two.", "The transition across r²SCAN+rVV10's least direct gap, at the zone-boundary point k = (0, 0, 0.5), is forbidden or nearly so: its Kane energy 2|p|²/m is under 0.01 eV. The first transition at that point whose mean Kane energy is 1 eV or more lies 1.61 eV higher.", "Direct absorption that is under 1 per μm, but can still matter in a thick piece, begins at the least direct gap of 4.16 eV.", "Some polarisation reaches 1 per μm at 4.88 eV, and at 5.80 eV all of them do, a spread of 0.92 eV. The first polarisation lies at 26° from b and the last nearly perpendicular to the ac plane, 23° apart. In between, the strongest absorption falls back to 0.72 per μm, at 5.14 eV.", "Up to 11 eV, the mean ε₂, smoothed by 0.1 eV, has peaks of 3.8 at 6.0 eV, 4.3 at 7.3 eV and 2.1 at 9.0 eV.", "The shift exceeds the gap that it corrects, so the strength of the absorption near the edge is uncertain. Where that absorption is strong, the index is uncertain too, even at long wavelengths. In a magnet one shift for all transitions is crude, and those within an ion's own shell, which colour many such crystals, are missing. Local fields, which are strong in a molecule or a molecular ion, would lower the index most along its bonds, and can halve the birefringence, though they hardly changed a carbonate's.", "The remaining notes are on the crystal's structure and ground state.", "Its volume ends 7% smaller than in the measured structure from which it began. The calculation leaves out thermal and zero-point expansion.", "The magnetic order is undecided, since the lowest states are too close to rank with confidence."]}, "run_times": {"this_property": ["HSE06 single point with band energies (35 atoms, 24 k-points, bands at 4 k-points, spin-polarised): 30 s on 16 vCPUs (AMD EPYC).", "r²SCAN+rVV10 single point with independent-particle optics (35 atoms, 144 k-points, 150 bands, k·p interpolation between the k-points, spin-polarised): 78 s on 16 vCPUs (AMD EPYC).", "r²SCAN+rVV10 single point with independent-particle optics (35 atoms, 144 k-points, 1 k-point for the optics, 45 empty bands, spin-polarised): 57 s on 16 vCPUs (AMD EPYC).", "Together these used 44 vCPU-minutes."]}}